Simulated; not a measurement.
{"material": "amorphous Zn₀.₆Zr₀.₄O₀.₈₅N₀.₃₇ on InGaAs₂", "family": "amorphous insulators on silicon, germanium and other cubic channels", "design": {"channel": "InGaAs2", "host": "Zn", "guest": "Zr", "share": 0.4, "nitrogen": 0.3}, "what": "one periodic stack of amorphous Zn₀.₆Zr₀.₄O₀.₈₅N₀.₃₇ and InGaAs₂(001), with two interfaces", "formula": "Ga24In24Zn45Zr30As40N30O72", "method": "A stack is periodic, with two abrupt interfaces on InGaAs₂(001), and has no native oxide, interlayer, hydrogen or fixed charge. Both of the channel's faces end in Ga and In. The insulator has just enough extra anions to take the electrons of the faces' cut bonds. The channel is an unstrained, ordered cell of eight atoms, and not a random alloy. The insulator was melted and quenched between the faces by the learned potential PET-MAD, with every mass set to 25 u, under restraints that keep the channel whole, its back bonds free of anions, the anions apart and the film unpolarised. Then r²SCAN relaxed it for up to about eight steps at one k-point, with the channel's inner planes held, and lined up the two sides by the potentials at their atoms. The insulator's edges are medians over 6 cells of the glass alone, which PET-MAD quenched and r²SCAN relaxed. They are from PBE0 with 1/ε∞ of exact exchange, in one snapshot of PET-MAD's zero-point and 300 K vibrations. The channel's edges are HSE06's at r²SCAN's lattice, with the valence edge raised as spin–orbit coupling raises r²SCAN's. The code is our DFT code, but for the channel's lattice and spin–orbit shift and the glass's ε∞, which are VASP's.", "check_against_measurements": {"summary": "This method failed its check, against internal photoemission from one group on 12 channels and photoemission from seven groups on silicon. Between channels, a change in the insulator's conduction edge over the channel's valence edge was 0.68 eV off (root mean square), where 0.5 was allowed and predicting no change gives 0.70. A change of insulator was 0.69 eV off for electrons, against 0.64, and 0.87 for holes, against 0.92. Without silica, both were about twice as far off as predicting no change. Against internal photoemission, the conduction edges of insulators other than silica lay 0.5 eV too low on silicon, on average, and 0.5 eV too high on germanium. Barriers for holes were 0.7 eV too high on average, and Al₂O₃'s and HfO₂'s on silicon 0.9 to 2.3 eV too high. Nine of the alloy channels weren't compared, SiGe among them. The channel's gap, which the barrier for electrons subtracts, is unchecked, as are the density, the permittivity and the bonds.", "properties": {}}, "caveats": ["The potential feels no long-range field, and it sets where the ions near the interface end up, and so the interface's dipole. Melting eight pairs again in r²SCAN moved their mean barriers by up to 0.7 eV, and the standard errors leave that out.", "A stack has a gap if r²SCAN gives it over 0.3 eV at its one k-point. The others are averaged in, and the mean is unsound if they are the majority.", "By our own rule, a cell is partly crystallised if its cations' strongest Bragg peak is over half a perfect crystal's. Glassy ones have 0.15 to 0.4 of it, and some lie between.", "The hybrid's gaps of these glasses can miss those of real films by about 2 eV either way. Silica's is 9.9 eV against a measured 8.9 (Afanas'ev and Stesmans, 2000)."], "this_stack": {"electron_barrier_ev": 1.459, "hole_barrier_ev": 1.385, "r2scan_gap_at_one_k_point_ev": 1.359}, "mean_of_all_stacks": {"electron_barrier_ev": 1.586, "hole_barrier_ev": 1.257, "percent_with_a_gap": 100.0}, "partly_crystallised": false, "strongest_bragg_peak_of_the_cations": 0.143, "mean_atom_of_the_channel_faces": {"bonds_to_insulator_anions": 2.062, "bonds_to_insulator_cations": 0.125, "bonds_along_the_face": 0.0, "share_with_under_four_bonds": 0.125}, "largest_force_left_ev_angstrom": 0.241, "quench_ps": 15.3, "structure_from_learned_potential": {"lattice_angstrom": [[11.782, 0.0, 0.0], [0.0, 11.782, 0.0], [0.0, 0.0, 33.574]], "sites_fractional": [["Ga", 0.9837, 0.0047, 0.4349], ["In", 0.2832, 0.2559, 0.4504], ["Ga", 0.9838, 0.4807, 0.4407], ["In", 0.2622, 0.7859, 0.4542], ["Ga", 0.502, 0.965, 0.4368], ["In", 0.7802, 0.295, 0.4304], ["Ga", 0.4721, 0.5033, 0.4384], ["In", 0.7772, 0.7599, 0.4321], ["As", 0.1248, 0.3651, 0.4005], ["As", 0.3898, 0.1165, 0.4003], ["As", 0.1173, 0.8756, 0.3993], ["As", 0.3673, 0.6391, 0.3974], ["As", 0.6002, 0.3775, 0.3968], ["As", 0.8811, 0.1344, 0.3915], ["As", 0.6202, 0.8626, 0.3897], ["As", 0.8981, 0.6205, 0.3931], ["Ga", 0.0079, 0.2548, 0.351], ["In", 0.2489, 0.9998, 0.3529], ["Ga", 0.0071, 0.7528, 0.351], ["In", 0.2475, 0.4991, 0.353], ["Ga", 0.4984, 0.2459, 0.3518], ["In", 0.7487, 0.0007, 0.3496], ["Ga", 0.4932, 0.7426, 0.3503], ["In", 0.7464, 0.5009, 0.3518], ["As", 0.1151, 0.125, 0.307], ["As", 0.385, 0.375, 0.307], ["As", 0.1151, 0.625, 0.307], ["As", 0.385, 0.875, 0.307], ["As", 0.6151, 0.125, 0.307], ["As", 0.885, 0.375, 0.307], ["As", 0.6151, 0.625, 0.307], ["As", 0.885, 0.875, 0.307], ["Ga", 0.0, 0.0, 0.2632], ["In", 0.25, 0.25, 0.2632], ["Ga", 0.0, 0.5, 0.2632], ["In", 0.25, 0.75, 0.2632], ["Ga", 0.5, 0.0, 0.2632], ["In", 0.75, 0.25, 0.2632], ["Ga", 0.5, 0.5, 0.2632], ["In", 0.75, 0.75, 0.2632], ["As", 0.1151, 0.375, 0.2193], ["As", 0.385, 0.125, 0.2193], ["As", 0.1151, 0.875, 0.2193], ["As", 0.385, 0.625, 0.2193], ["As", 0.6151, 0.375, 0.2193], ["As", 0.885, 0.125, 0.2193], ["As", 0.6151, 0.875, 0.2193], ["As", 0.885, 0.625, 0.2193], ["Ga", 0.0, 0.25, 0.1755], ["In", 0.25, 0.0, 0.1755], ["Ga", 0.0, 0.75, 0.1755], ["In", 0.25, 0.5, 0.1755], ["Ga", 0.5, 0.25, 0.1755], ["In", 0.75, 0.0, 0.1755], ["Ga", 0.5, 0.75, 0.1755], ["In", 0.75, 0.5, 0.1755], ["As", 0.1151, 0.125, 0.1316], ["As", 0.385, 0.375, 0.1316], ["As", 0.1151, 0.625, 0.1316], ["As", 0.385, 0.875, 0.1316], ["As", 0.6151, 0.125, 0.1316], ["As", 0.885, 0.375, 0.1316], ["As", 0.6151, 0.625, 0.1316], ["As", 0.885, 0.875, 0.1316], ["Ga", 0.996, 0.0085, 0.0884], ["In", 0.2493, 0.2526, 0.0847], ["Ga", 0.005, 0.4957, 0.0882], ["In", 0.2602, 0.7419, 0.0872], ["Ga", 0.4916, 0.0111, 0.0886], ["In", 0.7512, 0.2488, 0.0887], ["Ga", 0.4968, 0.5047, 0.0852], ["In", 0.746, 0.7543, 0.0901], ["As", 0.1233, 0.3871, 0.0396], ["As", 0.3865, 0.1285, 0.0389], ["As", 0.1242, 0.8855, 0.0488], ["As", 0.3958, 0.635, 0.0352], ["As", 0.6186, 0.3743, 0.0437], ["As", 0.8938, 0.1429, 0.0424], ["As", 0.6181, 0.8911, 0.0488], ["As", 0.8811, 0.6271, 0.0488], ["Ga", 0.9836, 0.2933, 0.9935], ["In", 0.2695, 0.9741, 0.9974], ["Ga", 0.0348, 0.7272, 0.0182], ["In", 0.2427, 0.5259, 0.9901], ["Ga", 0.5309, 0.239, 0.9958], ["In", 0.7403, 0.0268, 0.0068], ["Ga", 0.5008, 0.8078, 0.9985], ["In", 0.7757, 0.4805, 0.0044], ["O", 0.1976, 0.6211, 0.7443], ["O", 0.3878, 0.1883, 0.5041], ["N", 0.0958, 0.7644, 0.6569], ["O", 0.5208, 0.3899, 0.638], ["Zr", 0.455, 0.7868, 0.9099], ["O", 0.4271, 0.8519, 0.4658], ["Zr", 0.3195, 0.666, 0.5545], ["Zn", 0.6304, 0.4954, 0.5199], ["O", 0.2468, 0.0483, 0.6536], ["O", 0.171, 0.2527, 0.8888], ["Zn", 0.6949, 0.7408, 0.6476], ["Zn", 0.0136, 0.2927, 0.7685], ["Zr", 0.3363, 0.2806, 0.9136], ["Zr", 0.7915, 0.4983, 0.6057], ["Zr", 0.0053, 0.7396, 0.6044], ["Zn", 0.0617, 0.6944, 0.5117], ["O", 0.5893, 0.9567, 0.8047], ["O", 0.9763, 0.1625, 0.8073], ["Zn", 0.1514, 0.7796, 0.9404], ["N", 0.9988, 0.658, 0.8173], ["O", 0.6978, 0.5122, 0.949], ["Zn", 0.199, 0.4316, 0.6575], ["Zn", 0.6724, 0.8341, 0.8296], ["N", 0.7072, 0.7677, 0.4899], ["O", 0.8183, 0.5607, 0.8565], ["O", 0.1407, 0.6582, 0.5696], ["Zr", 0.7393, 0.9381, 0.4994], ["Zn", 0.3552, 0.8348, 0.7648], ["O", 0.6578, 0.1705, 0.8598], ["Zr", 0.93, 0.0714, 0.7531], ["N", 0.028, 0.1663, 0.6438], ["Zn", 0.5163, 0.8303, 0.6914], ["Zn", 0.2172, 0.4961, 0.4815], ["Zn", 0.7425, 0.895, 0.7117], ["Zr", 0.516, 0.0372, 0.8523], ["Zn", 0.0945, 0.6829, 0.707], ["Zn", 0.621, 0.4937, 0.6702], ["O", 0.665, 0.5954, 0.6252], ["N", 0.1101, 0.0114, 0.8663], ["O", 0.6313, 0.1363, 0.973], ["O", 0.4788, 0.7316, 0.5425], ["Zn", 0.0829, 0.2214, 0.5256], ["Zr", 0.9326, 0.6983, 0.8799], ["O", 0.9465, 0.9284, 0.7911], ["O", 0.0908, 0.1171, 0.7337], ["Zn", 0.8737, 0.4095, 0.5214], ["Zn", 0.264, 0.7397, 0.6489], ["N", 0.0044, 0.5124, 0.8944], ["N", 0.6357, 0.4185, 0.8789], ["O", 0.3631, 0.9947, 0.7466], ["Zr", 0.4995, 0.8645, 0.5796], ["Zn", 0.3057, 0.9496, 0.6936], ["O", 0.8428, 0.7878, 0.6253], ["O", 0.7621, 0.0982, 0.7793], ["Zr", 0.9054, 0.763, 0.7815], ["O", 0.5942, 0.7728, 0.9542], ["O", 0.2826, 0.7429, 0.9027], ["O", 0.5365, 0.3752, 0.5429], ["O", 0.7023, 0.3173, 0.8019], ["N", 0.8835, 0.9702, 0.7045], ["O", 0.7345, 0.3392, 0.605], ["O", 0.6716, 0.8933, 0.5593], ["Zn", 0.494, 0.4003, 0.7488], ["Zn", 0.6961, 0.4925, 0.8251], ["Zn", 0.4149, 0.5863, 0.8132], ["O", 0.846, 0.7124, 0.9312], ["Zn", 0.2943, 0.5705, 0.8929], ["Zn", 0.013, 0.272, 0.6009], ["O", 0.2026, 0.3283, 0.5074], ["O", 0.8556, 0.0854, 0.875], ["N", 0.8651, 0.4052, 0.4651], ["O", 0.7865, 0.9684, 0.9492], ["O", 0.4627, 0.6979, 0.7742], ["O", 0.9512, 0.5689, 0.6096], ["Zr", 0.3666, 0.3458, 0.5357], ["Zn", 0.0011, 0.5497, 0.9545], ["O", 0.3171, 0.2612, 0.6755], ["N", 0.8817, 0.2565, 0.7358], ["Zr", 0.3606, 0.6078, 0.7147], ["N", 0.5249, 0.539, 0.7147], ["Zn", 0.3991, 0.0213, 0.926], ["Zn", 0.1657, 0.6566, 0.8053], ["Zn", 0.6207, 0.0334, 0.6531], ["N", 0.0963, 0.3684, 0.6974], ["Zr", 0.8147, 0.1992, 0.8301], ["Zr", 0.7259, 0.1114, 0.916], ["N", 0.0947, 0.4096, 0.7953], ["N", 0.8634, 0.0127, 0.5365], ["Zr", 0.5483, 0.305, 0.8397], ["O", 0.4571, 0.6087, 0.9108], ["Zn", 0.9526, 0.9636, 0.8518], ["O", 0.1403, 0.8388, 0.5025], ["N", 0.2686, 0.5547, 0.8356], ["O", 0.2807, 0.6494, 0.4972], ["O", 0.475, 0.3319, 0.9538], ["N", 0.4007, 0.8882, 0.9647], ["N", 0.2657, 0.4463, 0.9333], ["Zn", 0.3039, 0.0864, 0.5436], ["O", 0.0494, 0.0699, 0.4793], ["O", 0.7714, 0.0496, 0.6285], ["Zr", 0.9768, 0.4848, 0.8343], ["O", 0.6031, 0.7682, 0.8761], ["O", 0.2389, 0.8126, 0.8061], ["Zn", 0.3555, 0.1563, 0.6295], ["O", 0.8815, 0.3453, 0.8527], ["Zn", 0.1233, 0.407, 0.9067], ["O", 0.3287, 0.437, 0.756], ["O", 0.2825, 0.1346, 0.9449], ["O", 0.3649, 0.4175, 0.4688], ["O", 0.7367, 0.7449, 0.7881], ["O", 0.7765, 0.2699, 0.9239], ["N", 0.1086, 0.657, 0.9762], ["O", 0.738, 0.5202, 0.7655], ["O", 0.4411, 0.0064, 0.5573], ["N", 0.4869, 0.1614, 0.8049], ["Zn", 0.0949, 0.5094, 0.5869], ["O", 0.1538, 0.9451, 0.9487], ["Zr", 0.7371, 0.354, 0.7397], ["Zr", 0.8135, 0.4236, 0.9074], ["O", 0.0738, 0.7861, 0.8873], ["O", 0.5262, 0.4626, 0.8046], ["O", 0.5277, 0.1564, 0.6366], ["Zr", 0.5504, 0.4742, 0.9254], ["O", 0.8624, 0.9171, 0.4554], ["N", 0.6641, 0.7542, 0.7049], ["Zr", 0.2691, 0.3877, 0.8102], ["Zr", 0.153, 0.1985, 0.6868], ["Zr", 0.2198, 0.8683, 0.8615], ["Zn", 0.3994, 0.4856, 0.6244], ["Zn", 0.542, 0.735, 0.4876], ["Zn", 0.5311, 0.1098, 0.5188], ["O", 0.8325, 0.8356, 0.8626], ["Zr", 0.6216, 0.6495, 0.7511], ["O", 0.4556, 0.1619, 0.8937], ["O", 0.2347, 0.216, 0.8014], ["N", 0.7932, 0.4536, 0.6836], ["N", 0.7726, 0.5274, 0.5451], ["Zn", 0.342, 0.1178, 0.7805], ["O", 0.0246, 0.1869, 0.9568], ["N", 0.149, 0.0822, 0.555], ["Zr", 0.0425, 0.9642, 0.5272], ["O", 0.6033, 0.0239, 0.4762], ["O", 0.5729, 0.8728, 0.6352], ["O", 0.6018, 0.9951, 0.7101], ["O", 0.0664, 0.557, 0.4808], ["Zn", 0.9335, 0.3609, 0.69], ["N", 0.9097, 0.4184, 0.9682], ["Zn", 0.9658, 0.8413, 0.6845], ["O", 0.1466, 0.3741, 0.6058], ["Zn", 0.1139, 0.0484, 0.6112], ["Zn", 0.1279, 0.1401, 0.8328], ["O", 0.0066, 0.9193, 0.5934], ["O", 0.6217, 0.9779, 0.8974], ["O", 0.5521, 0.5701, 0.4785], ["N", 0.2987, 0.5645, 0.6597], ["O", 0.657, 0.1663, 0.5508], ["Zn", 0.7984, 0.6772, 0.5256], ["N", 0.5845, 0.2651, 0.7284], ["N", 0.9375, 0.7083, 0.7246], ["N", 0.3581, 0.7901, 0.7009], ["Zr", 0.5857, 0.2732, 0.5916], ["Zr", 0.1228, 0.0992, 0.9224], ["Zn", 0.1483, 0.46, 0.7412], ["O", 0.3834, 0.3499, 0.859], ["O", 0.9343, 0.7624, 0.543], ["Zr", 0.5972, 0.0943, 0.7614], ["Zn", 0.4872, 0.2715, 0.6814], ["N", 0.9436, 0.285, 0.5498], ["N", 0.3855, 0.9293, 0.874], ["O", 0.3844, 0.2469, 0.5826], ["Zr", 0.818, 0.9332, 0.5894], ["O", 0.3505, 0.5045, 0.5679], ["Zn", 0.9009, 0.0841, 0.6627], ["Zn", 0.8245, 0.174, 0.5471], ["O", 0.3461, 0.7862, 0.5998], ["Zr", 0.7236, 0.8278, 0.9188], ["Zn", 0.8534, 0.5873, 0.7054]]}, "structure_after_r2scan": {"lattice_angstrom": [[11.782, 0.0, 0.0], [0.0, 11.782, 0.0], [0.0, 0.0, 33.574]], "sites_fractional": [["Ga", 0.9781, 0.0009, 0.435], ["In", 0.2813, 0.2496, 0.4502], ["Ga", 0.9829, 0.4747, 0.4403], ["In", 0.2578, 0.7819, 0.4542], ["Ga", 0.4998, 0.96, 0.4362], ["In", 0.7758, 0.2909, 0.4311], ["Ga", 0.4679, 0.4988, 0.4378], ["In", 0.7746, 0.757, 0.4318], ["As", 0.1228, 0.3582, 0.3999], ["As", 0.3886, 0.1134, 0.3997], ["As", 0.1131, 0.8723, 0.3993], ["As", 0.3654, 0.6377, 0.3968], ["As", 0.5971, 0.3731, 0.3966], ["As", 0.8796, 0.1333, 0.3913], ["As", 0.6188, 0.8589, 0.3889], ["As", 0.8976, 0.618, 0.393], ["Ga", 0.0056, 0.253, 0.3506], ["In", 0.2462, 0.9972, 0.3534], ["Ga", 0.0046, 0.7513, 0.3509], ["In", 0.2448, 0.4961, 0.3535], ["Ga", 0.4959, 0.2432, 0.3516], ["In", 0.7473, 0.9994, 0.35], ["Ga", 0.4911, 0.7406, 0.3499], ["In", 0.7444, 0.4988, 0.3526], ["As", 0.1151, 0.125, 0.307], ["As", 0.385, 0.375, 0.307], ["As", 0.1151, 0.625, 0.307], ["As", 0.385, 0.875, 0.307], ["As", 0.6151, 0.125, 0.307], ["As", 0.885, 0.375, 0.307], ["As", 0.6151, 0.625, 0.307], ["As", 0.885, 0.875, 0.307], ["Ga", 0.0, 0.0, 0.2632], ["In", 0.25, 0.25, 0.2632], ["Ga", 0.0, 0.5, 0.2632], ["In", 0.25, 0.75, 0.2632], ["Ga", 0.5, 0.0, 0.2632], ["In", 0.75, 0.25, 0.2632], ["Ga", 0.5, 0.5, 0.2632], ["In", 0.75, 0.75, 0.2632], ["As", 0.1151, 0.375, 0.2193], ["As", 0.385, 0.125, 0.2193], ["As", 0.1151, 0.875, 0.2193], ["As", 0.385, 0.625, 0.2193], ["As", 0.6151, 0.375, 0.2193], ["As", 0.885, 0.125, 0.2193], ["As", 0.6151, 0.875, 0.2193], ["As", 0.885, 0.625, 0.2193], ["Ga", 0.0, 0.25, 0.1755], ["In", 0.25, 0.0, 0.1755], ["Ga", 0.0, 0.75, 0.1755], ["In", 0.25, 0.5, 0.1755], ["Ga", 0.5, 0.25, 0.1755], ["In", 0.75, 0.0, 0.1755], ["Ga", 0.5, 0.75, 0.1755], ["In", 0.75, 0.5, 0.1755], ["As", 0.1151, 0.125, 0.1316], ["As", 0.385, 0.375, 0.1316], ["As", 0.1151, 0.625, 0.1316], ["As", 0.385, 0.875, 0.1316], ["As", 0.6151, 0.125, 0.1316], ["As", 0.885, 0.375, 0.1316], ["As", 0.6151, 0.625, 0.1316], ["As", 0.885, 0.875, 0.1316], ["Ga", 0.9985, 0.0042, 0.0887], ["In", 0.2524, 0.2493, 0.0837], ["Ga", 0.006, 0.4929, 0.0877], ["In", 0.2583, 0.7426, 0.0867], ["Ga", 0.4947, 0.0082, 0.088], ["In", 0.7512, 0.2483, 0.0884], ["Ga", 0.4956, 0.5044, 0.0854], ["In", 0.747, 0.7534, 0.0896], ["As", 0.1185, 0.3781, 0.0388], ["As", 0.3902, 0.122, 0.0375], ["As", 0.1202, 0.8802, 0.0467], ["As", 0.3933, 0.6306, 0.0353], ["As", 0.6141, 0.372, 0.044], ["As", 0.8949, 0.1375, 0.0434], ["As", 0.6188, 0.8877, 0.0473], ["As", 0.8777, 0.6206, 0.0483], ["Ga", 0.9765, 0.279, 0.9923], ["In", 0.27, 0.9653, 0.9956], ["Ga", 0.0314, 0.7177, 0.0166], ["In", 0.2398, 0.5155, 0.9902], ["Ga", 0.5363, 0.2346, 0.9946], ["In", 0.7438, 0.023, 0.0057], ["Ga", 0.5006, 0.797, 0.9984], ["In", 0.7706, 0.475, 0.0034], ["O", 0.1878, 0.6101, 0.7432], ["O", 0.3803, 0.1789, 0.5027], ["N", 0.0884, 0.755, 0.6553], ["O", 0.5155, 0.3795, 0.6363], ["Zr", 0.4502, 0.7728, 0.9101], ["O", 0.4231, 0.8472, 0.4642], ["Zr", 0.3157, 0.6571, 0.5544], ["Zn", 0.6171, 0.4853, 0.5202], ["O", 0.2363, 0.0325, 0.652], ["O", 0.1654, 0.2333, 0.8911], ["Zn", 0.6928, 0.7333, 0.649], ["Zn", 0.9985, 0.2851, 0.7718], ["Zr", 0.3298, 0.2628, 0.9154], ["Zr", 0.782, 0.4884, 0.6047], ["Zr", 0.998, 0.7295, 0.6027], ["Zn", 0.0566, 0.6865, 0.5109], ["O", 0.594, 0.9419, 0.8052], ["O", 0.9732, 0.1557, 0.8112], ["Zn", 0.1458, 0.7624, 0.9398], ["N", 0.9918, 0.6453, 0.8167], ["O", 0.6902, 0.489, 0.9466], ["Zn", 0.1824, 0.426, 0.6529], ["Zn", 0.6776, 0.8202, 0.8295], ["N", 0.7024, 0.7617, 0.4891], ["O", 0.8128, 0.5555, 0.8628], ["O", 0.1351, 0.6492, 0.5678], ["Zr", 0.7324, 0.9315, 0.5], ["Zn", 0.341, 0.8167, 0.7626], ["O", 0.6472, 0.1495, 0.8606], ["Zr", 0.9279, 0.0605, 0.7556], ["N", 0.023, 0.155, 0.6428], ["Zn", 0.505, 0.8072, 0.6888], ["Zn", 0.2178, 0.4923, 0.4798], ["Zn", 0.7338, 0.8928, 0.7139], ["Zr", 0.5161, 0.0138, 0.8511], ["Zn", 0.0887, 0.6713, 0.7049], ["Zn", 0.614, 0.4831, 0.67], ["O", 0.66, 0.5881, 0.6255], ["N", 0.112, 0.9993, 0.8663], ["O", 0.6526, 0.1494, 0.9711], ["O", 0.4747, 0.7242, 0.5421], ["Zn", 0.0751, 0.2104, 0.5226], ["Zr", 0.924, 0.6881, 0.8805], ["O", 0.9544, 0.9123, 0.7909], ["O", 0.083, 0.1185, 0.7346], ["Zn", 0.8654, 0.4013, 0.5209], ["Zn", 0.2559, 0.7286, 0.6475], ["N", 0.9958, 0.4831, 0.8945], ["N", 0.6301, 0.4019, 0.8742], ["O", 0.3265, 0.9744, 0.7455], ["Zr", 0.4947, 0.8568, 0.5798], ["Zn", 0.2885, 0.9306, 0.6921], ["O", 0.8371, 0.7801, 0.6246], ["O", 0.7728, 0.0748, 0.785], ["Zr", 0.9043, 0.7519, 0.7799], ["O", 0.5919, 0.7537, 0.955], ["O", 0.2794, 0.7274, 0.9036], ["O", 0.5256, 0.3608, 0.5417], ["O", 0.6713, 0.2654, 0.7966], ["N", 0.8808, 0.9617, 0.7062], ["O", 0.7268, 0.3286, 0.6039], ["O", 0.6668, 0.8851, 0.5593], ["Zn", 0.483, 0.3886, 0.7445], ["Zn", 0.709, 0.4715, 0.8273], ["Zn", 0.4062, 0.5795, 0.8141], ["O", 0.8436, 0.7019, 0.9329], ["Zn", 0.2859, 0.5548, 0.8923], ["Zn", 0.0103, 0.2583, 0.5989], ["O", 0.1972, 0.3179, 0.5049], ["O", 0.8455, 0.0539, 0.8721], ["N", 0.8577, 0.4085, 0.4638], ["O", 0.787, 0.9577, 0.9494], ["O", 0.4622, 0.6875, 0.7777], ["O", 0.9425, 0.5586, 0.6076], ["Zr", 0.3544, 0.3333, 0.537], ["Zn", 0.9974, 0.5303, 0.954], ["O", 0.3107, 0.2444, 0.6741], ["N", 0.8704, 0.2438, 0.7364], ["Zr", 0.3475, 0.5869, 0.7123], ["N", 0.5171, 0.5336, 0.7137], ["Zn", 0.4027, 0.0088, 0.9252], ["Zn", 0.1596, 0.642, 0.8039], ["Zn", 0.6161, 0.0262, 0.6563], ["N", 0.0871, 0.3598, 0.6932], ["Zr", 0.8085, 0.1915, 0.8329], ["Zr", 0.7285, 0.0973, 0.9137], ["N", 0.0965, 0.3986, 0.7941], ["N", 0.8579, 0.0048, 0.5364], ["Zr", 0.529, 0.2796, 0.84], ["O", 0.4539, 0.5943, 0.9063], ["Zn", 0.9562, 0.9528, 0.8495], ["O", 0.131, 0.8323, 0.5], ["N", 0.2601, 0.5392, 0.8349], ["O", 0.2795, 0.6456, 0.4965], ["O", 0.4742, 0.3192, 0.9521], ["N", 0.402, 0.878, 0.9644], ["N", 0.2616, 0.4327, 0.934], ["Zn", 0.2981, 0.0758, 0.5432], ["O", 0.0444, 0.0664, 0.479], ["O", 0.7664, 0.0416, 0.6294], ["Zr", 0.9837, 0.4752, 0.8318], ["O", 0.6003, 0.7617, 0.8767], ["O", 0.2342, 0.7949, 0.8066], ["Zn", 0.3488, 0.1374, 0.6293], ["O", 0.8552, 0.3621, 0.8261], ["Zn", 0.12, 0.3873, 0.9079], ["O", 0.3134, 0.427, 0.748], ["O", 0.2772, 0.1141, 0.9465], ["O", 0.3594, 0.4113, 0.4662], ["O", 0.7378, 0.7279, 0.7874], ["O", 0.81, 0.2532, 0.8974], ["N", 0.1027, 0.6402, 0.9758], ["O", 0.7051, 0.4993, 0.7709], ["O", 0.4356, 0.9956, 0.5552], ["N", 0.4757, 0.1364, 0.8049], ["Zn", 0.0826, 0.4992, 0.5825], ["O", 0.1478, 0.9264, 0.9494], ["Zr", 0.7275, 0.3447, 0.7394], ["Zr", 0.8115, 0.4183, 0.9056], ["O", 0.0709, 0.7695, 0.8864], ["O", 0.4695, 0.4132, 0.8023], ["O", 0.5203, 0.1417, 0.6346], ["Zr", 0.5427, 0.459, 0.9208], ["O", 0.8557, 0.9142, 0.4546], ["N", 0.6551, 0.7513, 0.7052], ["Zr", 0.2798, 0.3765, 0.8074], ["Zr", 0.1463, 0.1898, 0.6862], ["Zr", 0.2167, 0.8533, 0.8614], ["Zn", 0.3928, 0.4729, 0.6235], ["Zn", 0.5369, 0.7295, 0.4873], ["Zn", 0.5238, 0.1036, 0.5175], ["O", 0.8265, 0.82, 0.8634], ["Zr", 0.6126, 0.6423, 0.7512], ["O", 0.4454, 0.1479, 0.8917], ["O", 0.238, 0.2083, 0.8032], ["N", 0.7845, 0.4446, 0.6848], ["N", 0.761, 0.5169, 0.5445], ["Zn", 0.3327, 0.097, 0.7796], ["O", 0.0138, 0.1681, 0.9569], ["N", 0.1425, 0.0733, 0.5542], ["Zr", 0.0365, 0.9569, 0.5269], ["O", 0.5997, 0.0191, 0.4752], ["O", 0.5646, 0.8663, 0.6359], ["O", 0.6082, 0.0057, 0.714], ["O", 0.0674, 0.5512, 0.4791], ["Zn", 0.924, 0.3462, 0.6913], ["N", 0.8978, 0.4009, 0.9672], ["Zn", 0.96, 0.8345, 0.6836], ["O", 0.1424, 0.3656, 0.6], ["Zn", 0.107, 0.0362, 0.6108], ["Zn", 0.1274, 0.1373, 0.8353], ["O", 0.0007, 0.908, 0.5913], ["O", 0.6148, 0.9685, 0.9026], ["O", 0.5474, 0.5646, 0.4777], ["N", 0.2879, 0.5532, 0.6562], ["O", 0.6506, 0.1566, 0.5496], ["Zn", 0.7886, 0.6672, 0.5251], ["N", 0.5782, 0.2591, 0.7246], ["N", 0.9312, 0.6983, 0.7224], ["N", 0.3489, 0.7724, 0.7002], ["Zr", 0.5781, 0.2608, 0.5911], ["Zr", 0.1163, 0.0787, 0.9234], ["Zn", 0.1411, 0.4421, 0.7391], ["O", 0.3725, 0.3373, 0.8632], ["O", 0.9275, 0.749, 0.5416], ["Zr", 0.6087, 0.1045, 0.7653], ["Zn", 0.4787, 0.2569, 0.6794], ["N", 0.9384, 0.2767, 0.5479], ["N", 0.384, 0.9113, 0.8741], ["O", 0.3753, 0.2317, 0.5821], ["Zr", 0.8119, 0.9271, 0.5901], ["O", 0.3451, 0.4946, 0.5664], ["Zn", 0.8959, 0.0773, 0.6648], ["Zn", 0.818, 0.1667, 0.5469], ["O", 0.3412, 0.7768, 0.5993], ["Zr", 0.7189, 0.8164, 0.9201], ["Zn", 0.8514, 0.5776, 0.7024]]}, "definitions": "The barrier for holes is the channel's valence edge less the insulator's, and that for electrons is the insulator's conduction edge less the channel's. By our own rule, the glass's valence edge passes over one filled level for every 20 anions, which in oxides usually puts it 0.2 to 0.7 eV under the highest, and with nitrogen can put it further. Its conduction edge passes over up to as many empty levels that are spread over fewer than ten atoms.", "run_times": ["r²SCAN and HSE06 on the channel's crystal in our DFT code (8 atoms): 279 s on 16 vCPUs (AMD EPYC).", "melt, quench and vibrations of the glass with PET-MAD, 6 runs (122 atoms): 2,447 to 2,571 s each on 4 vCPUs (AMD EPYC).", "r²SCAN relaxation of the glass in our DFT code, 6 runs (122 atoms): 163 to 595 s each on 16 vCPUs (AMD EPYC, Intel Xeon).", "levels of the glass in our DFT code, once with HSE06 and twice with dielectric-dependent PBE0, 6 runs (122 atoms): 713 to 1,082 s each on 16 vCPUs (Intel Xeon).", "melt and quench of the insulator on the channel with PET-MAD, 10 runs (265 atoms): 601 to 1,542 s each on 16 vCPUs (AMD EPYC, Intel Xeon).", "r²SCAN relaxation of the stack in our DFT code, 10 runs (265 atoms): 238 to 955 s each on 16 vCPUs (AMD EPYC, Intel Xeon)."]}